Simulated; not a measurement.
{"formula": "YIr3Si7", "space_group": "R-3c", "property": "relaxed structure and formation energy", "method": {"name": "r²SCAN", "program": "dft", "known_error": "On alloys and other crystals with few anions or none in our tests, it missed measured formation enthalpies by 0.05 eV per atom and volumes by 1.5% on average. Its competing phases and elements may have used any of our builds. Put on one zero, their energies agreed within 0.13 meV per atom in nine of ten, but about one magnetic run in fifty ended in another state."}, "notes": ["A learned potential took the relaxation's first steps, and DFT finished it. No distortion of lower symmetry was looked for, except any that an order of spins or orbitals brings, so the crystal may be unstable against one.", "The values with spin–orbit coupling rest on a further run, with no atom moved. All the others leave it out.", "The hull is built from a list of measured and predicted phases of these elements, in the same method. Most of those were relaxed by a learned potential and then loosely by DFT, which in a few left the potential's cell as it was.", "In our tests the cohesive energies of 22 transition metals missed by 0.4 eV per atom on average, and a compound carries its elements' errors in proportion.", "A label such as Si1 counts that element's sites, in the structure's order.", "The formation energy is relative to hcp Y (ferromagnetic in r²SCAN, unlike the real metal; the moments lower that metal by about 40 meV per Y atom), fcc Ir and diamond Si.", "Our list of phases has no other structure of this formula, so none was compared."], "caution": "Some of these results are doubtful; see the notes after them.", "structure": {"cell": {"a": 7.588, "c": 20.105}, "sites": [["Y", "6b", 0, 0, 0], ["Ir", "18e", 0.3211, 0, 0.25], ["Si", "6a", 0, 0, 0.25], ["Si", "36f", 0.0119, 0.2003, 0.1379]], "relaxed_in": "r²SCAN", "before_relaxation": {"source": "a calculated one from the Alexandria database", "space_group": "R-3c", "cell": {"a": 7.624, "c": 20.238}, "sites": [["Y", "6b", 0, 0, 0], ["Ir", "18e", 0.3204, 0, 0.25], ["Si", "6a", 0, 0, 0.25], ["Si", "36f", 0.012, 0.2017, 0.1376]]}}, "values": {"formation_energy_eV_per_atom": -0.754, "energy_above_hull_meV_per_atom": 0, "cohesive_energy_eV_per_atom": 6.04, "band_gap_eV": 0.0, "states_at_fermi_level_per_eV_per_atom": 0.012, "unenhanced_sommerfeld_coefficient_mJ_per_K2_per_mol_of_atoms": 0.03, "density_g_per_cm3": 8.57, "volume_Å3_per_atom": 15.19, "magnetic_order": "none", "formation_energy_with_spin_orbit_eV_per_atom": -0.744, "band_gap_with_spin_orbit_eV": 0.0, "states_at_fermi_level_with_spin_orbit_per_eV_per_atom": 0.013, "dimensions_of_bonding": 3, "is_polar": false, "nearest_neighbours_Å": {"Ir–Si": 2.44, "Y–Ir": 3.07}, "neighbours": {"Y": "6 Ir at 3.07 Å and 12 Si (6 at 3.14 and 6 at 3.19 Å)", "Ir": "7 Si at 2.44 to 2.52 Å and 2 Y at 3.07 Å", "Si1": "3 Ir at 2.44 Å and 6 Si at 2.69 Å", "Si2": "3 Ir (1 at 2.45, 1 at 2.47 and 1 at 2.52 Å), 5 Si at 2.56 to 2.81 Å and 2 Y at 3.14 and 3.19 Å"}, "lowest_mixture_of_other_formulas": [{"formula": "Y2Ir3Si5", "space_group": "Ibam", "share_of_atoms": 0.455, "formation_energy_eV_per_atom": -1.048, "structure_is_from": "the Materials Project"}, {"formula": "Ir3Si5", "space_group": "P2_1/c", "share_of_atoms": 0.364, "formation_energy_eV_per_atom": -0.666, "structure_is_from": "the Materials Project"}, {"formula": "Si", "share_of_atoms": 0.182}], "energy_above_that_mixture_meV_per_atom": -35}, "notes_on_the_results": {"notes": ["The states at the Fermi level are averaged over about 0.1 eV. The mesh of k-points doesn't resolve so few, so they and the Sommerfeld coefficient are only rough.", "The relaxed crystal is itself among the listed phases, one built by analogy with a form of ScIr₃Si₇.", "No lower state came from starting with parallel spins.", "It has no gap, as the valence and conduction bands overlap, by at least 0.03 eV.", "With spin–orbit coupling it has no gap, as the valence and conduction bands overlap by at least 0.05 eV. Without it there is none, as they overlap by at least 0.03 eV. The two overlaps come from different k-points, so a change in them needn't all be the coupling's.", "Its bands, in r²SCAN, touch or overlap only slightly, and that functional can close a real gap."]}, "run_times": {"relaxation_and_ground_state": ["The learned potential PET-MAD, first guess at the structure, which DFT may not use (22 atoms): 17 s on 4 vCPUs (AMD EPYC).", "r²SCAN single point, 2 runs (22 atoms): 12 s (3×3×3 k-mesh, spin-polarised) and 12 s (100 k-points, light settings) on 4 vCPUs (AMD EPYC).", "r²SCAN single point, 3 runs (22 atoms): from 9 s to 11 s (both of those: 100 k-points, spin-polarised, light settings) on 16 vCPUs (AMD EPYC), summing to 30 s.", "r²SCAN relaxation, 2 runs (22 atoms, 4 steps): 8 s (4×4×4 k-mesh) and 10 s (5×5×5 k-mesh) on 16 vCPUs (AMD EPYC).", "r²SCAN single point with band energies, 3 runs (22 atoms, 162 k-points): from 8 s (bands at 21 k-points) to 39 s (bands at 279 k-points) on 16 vCPUs (AMD EPYC), summing to 68 s.", "r²SCAN single point with density of states (22 atoms, 4×4×4 k-mesh, 8×8×8 k-mesh for the density of states): 15 s on 16 vCPUs (AMD EPYC).", "r²SCAN+SOC single point with density of states (22 atoms, 4×4×4 k-mesh, 8×8×8 k-mesh for the density of states): 37 s on 16 vCPUs (AMD EPYC).", "r²SCAN+SOC single point with band energies (22 atoms, 4×4×4 k-mesh, bands at 10 k-points): 22 s on 16 vCPUs (AMD EPYC).", "Together these used 53 vCPU-minutes."]}}